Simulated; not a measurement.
{"formula": "SrRu2Al2B", "space_group": "P4/mmm", "property": "Bader charges", "method": {"name": "r²SCAN, with Bader's analysis of the density", "program": "our DFT code", "known_error": "In our tests on over 100 crystals, our DFT code's and VASP's mean charges of an element differed by 0.01 e in the median, and by about 0.3 e at most, in perchlorates, where our DFT code's match a calculation with all the electrons."}, "notes": ["A Bader charge is not an oxidation state: in a salt it's usually smaller, and in an alloy it also counts how the atoms share the space.", "Our own script averages the atoms' charges, and gives any maximum of the density on a bond between two like atoms of a non-metal or metalloid to those atoms.", "Electrons between the atoms, as in an electride, count as an atom's unless the density has a maximum there."], "values": {"mean_charges_e": {"Sr": 1.34, "Ru": -1.54, "Al": 1.04, "B": -0.35}, "mean_basin_volumes_Å3": {"Sr": 18.1, "Ru": 23.5, "Al": 13.7, "B": 9.7}}, "structure": {"cell": {"a": 4.22, "c": 5.741}, "sites": [["Sr", "1a", 0, 0, 0], ["Ru", "2e", 0, 0.5, 0.5], ["Al", "2h", 0.5, 0.5, 0.2548], ["B", "1b", 0, 0, 0.5]], "relaxed_in": "r²SCAN", "starting_structure": "a calculated one from the Alexandria database"}, "ground_state": {"method": "r²SCAN", "program": "our DFT code", "energy_above_hull_meV_per_atom": 58, "magnetic_order": "none"}, "run_times": {"this_property": ["Our DFT code, r²SCAN single point with Bader charges (6 atoms, 864 k-points): 20 s on 4 vCPUs (AMD EPYC)."]}}